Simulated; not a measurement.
{"formula": "FeIn2O4", "space_group": "I4_1/amd", "property": "dielectric response", "method": {"name": "r²SCAN+U (U = 2.5 eV on Fe) finite displacements for the vibrations and the Born charges, by forces and Berry phases, and PBEsol+U (U = 3.5 eV on Fe) perturbation theory for the electronic permittivity, at 0 K, in its magnetic order", "program": "dft", "known_error": "In our tests on magnetic insulators, nearly all with a U, PBEsol's electronic permittivity on its own structures was typically 17% above the measured one (17 crystals, whose mean errors ran from 5 to 40%), and in CrN, where it stood in as it does here, both permittivities were about 35% above those of one measured film."}, "notes": ["The indices and the reflectance, at normal incidence, hold well below the gap and above the vibrations, and the polarisability is by Clausius and Mossotti's relation. A single permittivity is a mean over directions, and the single index and the reflectance follow from the mean electronic permittivity. The principal indices are listed lowest first, and the birefringence is their spread.", "Tensors have x along a and y in the plane of a and b, and a Born tensor is that of the atom at its site's listed position, with a row for each direction of the field.", "The listed frequencies are harmonic, at Γ and transverse, with each degenerate set given once. Stability away from Γ wasn't calculated.", "The remaining notes are on the crystal's structure and ground state.", "In our tests on oxides, the gap in r²SCAN with a U missed measured ones by 0.5 eV on average, and was about as often too wide as too narrow.", "r²SCAN+U can choose the wrong magnetic order, or give one to a crystal that really has none."], "caution": "Some of these results are doubtful; see the notes after them.", "structure": {"origin_choice": 2, "cell": {"a": 6.308, "c": 9.142}, "sites": [["Fe", "4a", 0, 0.75, 0.125], ["In", "8d", 0, 0, 0.5], ["O", "16h", 0, 0.0119, 0.261]], "relaxed_in": "r²SCAN+U (U = 2.5 eV on Fe)", "starting_structure": "a calculated one from the Open Quantum Materials Database"}, "values": {"static_permittivity": 14.9, "electronic_permittivity": 4.83, "ionic_permittivity": 10.1, "refractive_index": 2.2, "principal_refractive_indices": [2.161, 2.216, 2.216], "birefringence": 0.055, "reflectance_below_the_gap": 0.14, "electronic_polarisability_Å3_per_formula_unit": 12.2, "static_permittivity_tensor": [[17.4, 0, 0], [0, 17.4, 0], [0, 0, 9.98]], "electronic_permittivity_tensor": [[4.91, 0, 0], [0, 4.91, 0], [0, 0, 4.67]], "born_charges_e": [{"site": "Fe", "mean": 2.67, "tensor": [[2.86, 0, 0], [0, 2.86, 0], [0, 0, 2.27]]}, {"site": "In", "mean": 3.16, "tensor": [[3.0, 0, 0], [0, 3.36, -0.31], [0, -0.41, 3.12]]}, {"site": "O", "mean": -2.25, "tensor": [[-2.05, 0, 0], [0, -2.56, -0.36], [0, -0.22, -2.13]]}], "infrared_active_frequencies_cm-1": [82, 117, 160, 245, 269, 344, 363, 391, 446, 473], "permittivity_that_each_adds": [0.0, 3.13, 0.01, 1.11, 0.01, 3.85, 1.51, 0.0, 0.22, 0.24], "other_optical_frequencies_cm-1": [86, 146, 164, 169, 194, 301, 321, 322, 323, 331, 360, 402, 425, 470, 475, 516, 518, 573, 596], "highest_polar_longitudinal_frequency_cm-1": 571}, "ground_state": {"method": "r²SCAN+U", "program": "dft", "energy_above_hull_meV_per_atom": 36, "magnetic_order": "antiferromagnetic"}, "notes_on_the_results": {"notes": ["Perturbation theory here doesn't take r²SCAN with spin, so the electronic permittivity is PBEsol+U's, on the same structure. HSE06 gave no electronic permittivity. The hybrid's run starts from a semilocal one with whole bands filled, and that did not reach self-consistency, as can happen where it has no gap. So PBEsol stood in for HSE06, with a U of 3.5 eV on Fe. In our tests PBEsol+U's value was 8 to 34% above HSE06's in seven magnets, and 81% in one with a narrow gap, so it doesn't compare well with another crystal's in HSE06.", "Of the 10.1 that the ions add to the mean permittivity, 3.85 comes from the vibration at 344 cm⁻¹ (kinetic energy 74% O and 25% In), 3.13 from that at 117 cm⁻¹ (58% Fe and 34% In) and 1.51 from that at 363 cm⁻¹ (82% O and 17% In). The polar vibrations' mean frequency, weighted by what each adds and taken over inverse squares, is 185 cm⁻¹.", "The lowest optical vibration's kinetic energy is 92% In, and the highest one's 100% O.", "With so narrow a gap the electronic permittivity can be far off.", "The structure's symmetry forbids piezoelectricity.", "For comparison, the crystal was relaxed again and calculated wholly in PBEsol, with a U of 3.5 eV on Fe. Its volume there is 0.4% smaller. Its gap on the k-mesh is then 0.19 eV. That gives a mean electronic permittivity of 4.86 and a static one of 14.0, with the lowest vibration at 78 cm⁻¹. That relaxation, and any run in PBEsol with phonons or Berry phases, count in this record's times, but not in its values.", "The remaining notes are on the crystal's structure and ground state.", "The lowest calculated mixture of competing phases rests on the fitted energy of Fe, with which that metal's compounds are usually off by 0.1 eV for each of its atoms, and seldom by over 0.3. Alloys and other metal-rich compounds of Fe are left out in r²SCAN+U, and one of them might lower the mixture."]}, "run_times": {"this_property": ["r²SCAN+U finite-difference Γ-point phonons with their ground state (14 atoms, 200 k-points, spin-polarised): 6.5 min on 16 vCPUs (Intel Xeon).", "r²SCAN+U single point with Berry-phase polarisation (14 atoms, 6×6×6 k-mesh, spin-polarised): 35 s on 4 vCPUs (Intel Xeon).", "r²SCAN+U single point with Berry-phase polarisation, 8 runs (14 atoms, 6×6×6 k-mesh, spin-polarised): 11 to 52 s each on 16 vCPUs, summing to 4.0 min.", "HSE06 single point (14 atoms, 75 k-points, spin-polarised): 76 s on 16 vCPUs (AMD EPYC).", "HSE06 DFPT permittivity and Born charges with their ground state, with its SCF unconverged, 2 runs (14 atoms, 75 k-points, spin-polarised): 33 to 59 s each on 32 vCPUs (Intel Xeon).", "PBEsol+U single point, 8 runs (14 atoms, spin-polarised): from 7 s (3×3×3 k-mesh, light settings) to 30 s (200 k-points) on 4 vCPUs, summing to 1.9 min.", "PBEsol+U search for the lowest filling of the orbitals, 3 runs (14 atoms, 16 k-points, spin-polarised, light settings): 5 to 14 s each on 4 vCPUs, summing to 28 s.", "PBEsol+U single point with band energies, 2 runs (14 atoms, 200 k-points, bands at 70 k-points, spin-polarised): 11 to 12 s each on 16 vCPUs (AMD EPYC).", "PBEsol+U single point with band energies, 2 runs (14 atoms, 200 k-points, bands at 6 k-points, spin-polarised): 18 to 30 s each on 4 vCPUs.", "PBEsol+U DFPT permittivity and Born charges with their ground state (14 atoms, 200 k-points, further k-points of its own for the field's response, spin-polarised): 94 s on 16 vCPUs (AMD EPYC).", "PBEsol+U relaxation, 2 runs (14 atoms, spin-polarised): 10 s (200 k-points, 2 steps) and 13 s (5×5×5 k-mesh, 5 steps) on 16 vCPUs (AMD EPYC).", "PBEsol+U DFPT Γ-point phonons, permittivity and Born charges with their ground state (14 atoms, 200 k-points, further k-points of its own for the field's response, spin-polarised): 3.7 min on 16 vCPUs (AMD EPYC).", "Together these used 5.8 vCPU-hours."]}}